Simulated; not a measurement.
{"material": "amorphous SiO₂/largely crystalline HfO₂ with an oxide layer of 50% B and 50% Dy", "family": "dipole layers between amorphous silica and largely crystalline hafnia", "design": {"dopant": "B", "codopant": "Dy", "share": 50}, "added_cations_1e14_per_cm2": {"B": 3.63, "Dy": 3.63}, "method": "Learned potentials made this structure. NEP89 quenched the two films, and PET-MAD relaxed them, and then, with every mass set to 25 u, melted the middle of the stack at 5000 K, held it at 3200 K for 4.5 ps, cooled it to 1400 K in 9 ps and then to 100 K, and relaxed it. r²SCAN in our DFT code at 500 eV (PAW, Γ point, dipole correction) then relaxed it for up to 12 steps, towards 0.12 eV/Å. Atoms tagged 0 stayed where the potentials put them, and those tagged 2 moved as one body. The undoped stacks' and crystalline oxides' values were calculated beforehand in our DFT code, with the same PAW files. A threshold shift is the vacuum step of a blank, which is the same stack with a layer of HfO₂, less this stack's. The learned potential is poor for open 4f shells, so it melted Y in place of Dy, and only the DFT relaxation tells the two apart. There Dy is trivalent, with its 4f electrons held in the core, so their levels are left out of the gap.", "check_against_measurements": "This method missed its check: for six elements, differences between mean shifts were 0.32 V off, where 0.25 was allowed and predicting no change gives 0.44. That supports a large change's direction, and not its size. The other quantities are unchecked. No measured shift was compared for B. Measured with Dy alone, in other stacks: about −0.25 V from a 1 nm cap, of which an unknown share reached the interface (Van Elshocht et al., Journal of Vacuum Science and Technology B 27, 209, 2009).", "limits": "There is no silicon channel, gate metal or fixed charge, and the layer was put at the interface by hand. The potentials have no explicit long-range electrostatics. PET-MAD's energies favour large dipoles more than r²SCAN's do, so it probably exaggerates differences between layers. The slab's free faces can set its gap. The melt's height is fixed by an assumed volume for each oxide, which the added thickness mostly repeats.", "note": "This is one small glass. Its step scatters from glass to glass by 0.6 to 1.2 V, depending on the layer, so only the mean of many is a prediction. A state's shares are as our DFT code divides it among the atoms, and another division would give other shares.", "caution": "Some of these results are doubtful; see the notes after them.", "zero_of_the_shifts": "The blank only adds HfO₂ to HfO₂, which should shift nothing, yet its vacuum step lies 0.26 ± 0.05 V from that of the stack with no layer, for an unknown cause. So the zero of these shifts is unsure by about that much, and those from the blank were mostly more negative than the measured ones.", "threshold_shift_of_all_cells_V": {"mean": -0.361, "standard_error": 0.077, "cells": 128, "mean_from_the_stack_with_no_layer": -0.097}, "r2SCAN": {"vacuum_step_hafnia_less_silica_eV": -1.049, "slab_gap_eV": 4.489, "highest_filled_state_shares": {"Si": 0.0, "O": 0.94, "Hf": 0.04, "Dy": 0.02, "B": 0.0}, "lowest_empty_state_shares": {"Si": 0.0, "O": 0.39, "Hf": 0.6, "Dy": 0.0, "B": 0.0}, "threshold_shift_V": -0.926, "largest_force_left_eV_per_angstrom": 0.112, "dopants": {"B": {"effective_coordination_number": 2.96, "oxygen_bond_angstrom": 1.371, "share_of_its_oxygens_on_Si": 0.18, "share_of_its_oxygens_on_Hf": 0.55}, "Dy": {"effective_coordination_number": 5.32, "oxygen_bond_angstrom": 2.25, "share_of_its_oxygens_on_Si": 0.4, "share_of_its_oxygens_on_Hf": 0.65}}, "Si_O_Si_bridges": 44, "oxygens_on_one_Si": 8, "O_O_bonds": 0}, "structure_from_the_learned_potentials": {"cell_angstrom": [10.5, 10.5, 29.0], "elements": "Si Si O O O Si O Si Si O O Si O O Si O O O O O O Si O O Si Si Si Si O O O Si O O O O Si O Si O O O O O Si O O O Si O O Si O Si O O Si O O O Si O Si O O O O O Si O Si O O O O Hf O Hf O Hf O O Hf O Hf Hf O O Hf O O O Hf O Hf O Hf O O O Hf O Hf O Hf Hf O Hf O O O O O O O O O O O O Hf O O O O Hf Hf O O Hf O O O Hf Hf Hf O Hf O O Hf O O O Dy O B Dy B O O Dy O O B Dy O O B O O O O O", "tags": "01101100010001111011011010111101100111011111110010010011101000001100010021211111222212222112121221111122111221211121212122121212122221222111221111111111111111111111", "positions_angstrom": [[5.265, 9.789, 6.242], [7.38, 5.964, 9.304], [0.398, 5.664, 13.401], [4.364, 3.748, 6.647], [8.528, 4.309, 10.583], [0.929, 4.254, 12.835], [2.082, 4.79, 7.298], [4.171, 7.804, 8.255], [0.012, 1.104, 6.969], [3.194, 9.414, 11.972], [4.382, 6.175, 7.975], [0.307, 8.926, 5.977], [2.952, 1.602, 7.452], [9.021, 0.685, 12.862], [8.659, 8.041, 11.103], [8.076, 3.068, 12.845], [6.424, 5.162, 12.041], [5.263, 8.869, 7.62], [9.912, 2.323, 10.94], [7.575, 8.993, 11.76], [6.665, 4.502, 8.768], [3.226, 7.927, 11.327], [1.755, 2.928, 9.2], [0.81, 10.486, 6.081], [0.632, 7.177, 12.882], [8.231, 9.89, 6.214], [0.72, 7.67, 15.925], [5.253, 5.833, 11.071], [2.432, 3.913, 13.199], [3.304, 1.58, 12.375], [0.596, 0.721, 8.467], [7.369, 3.901, 11.67], [0.075, 2.946, 13.44], [3.448, 6.298, 5.606], [4.139, 8.991, 5.316], [4.068, 4.825, 17.976], [3.661, 0.373, 11.337], [6.466, 2.815, 10.868], [2.056, 1.378, 8.785], [1.782, 7.299, 11.763], [8.224, 6.569, 10.618], [9.403, 8.521, 9.736], [5.976, 6.68, 9.861], [4.624, 3.177, 14.188], [10.066, 3.851, 10.286], [5.212, 0.306, 11.078], [1.498, 8.148, 5.186], [10.365, 4.466, 8.774], [9.438, 2.166, 12.512], [6.758, 9.815, 5.556], [2.825, 8.132, 7.397], [5.679, 3.525, 9.617], [8.307, 6.558, 8.067], [2.994, 7.885, 5.789], [3.627, 8.058, 9.767], [2.785, 0.602, 9.974], [3.211, 2.55, 13.669], [8.932, 0.849, 6.606], [9.765, 7.888, 12.345], [9.318, 9.075, 5.288], [3.603, 5.219, 6.867], [0.397, 2.699, 6.858], [4.455, 2.186, 7.254], [5.073, 0.924, 6.416], [4.575, 4.506, 10.346], [0.68, 4.484, 11.255], [5.297, 2.321, 8.652], [10.45, 8.149, 7.396], [1.056, 3.74, 7.967], [4.292, 6.814, 11.905], [9.045, 8.014, 8.225], [8.076, 9.159, 7.647], [2.163, 5.686, 23.754], [7.297, 2.068, 18.384], [9.158, 5.686, 23.75], [9.195, 8.476, 18.353], [7.24, 9.798, 14.686], [4.032, 6.009, 19.753], [9.254, 4.568, 20.076], [7.581, 0.535, 19.688], [9.151, 2.876, 23.81], [2.157, 0.435, 23.76], [0.409, 1.727, 23.388], [0.413, 0.474, 21.804], [9.101, 3.254, 18.322], [9.165, 9.564, 22.29], [9.163, 0.437, 23.762], [0.408, 3.2, 22.002], [3.91, 6.975, 23.386], [7.565, 9.79, 18.109], [5.666, 7.187, 19.812], [5.66, 8.125, 23.813], [7.472, 5.999, 19.647], [5.656, 0.435, 23.746], [1.967, 8.666, 18.48], [7.418, 0.468, 21.804], [2.161, 4.313, 22.283], [7.499, 4.629, 18.149], [0.308, 9.854, 18.25], [2.118, 1.762, 20.058], [5.841, 3.406, 18.3], [5.732, 10.091, 20.018], [9.156, 4.311, 22.284], [7.396, 5.722, 21.804], [0.456, 5.922, 19.689], [3.765, 0.453, 19.618], [4.579, 2.234, 19.228], [5.653, 4.315, 22.287], [2.163, 2.877, 23.811], [7.499, 7.294, 18.04], [2.16, 8.127, 23.812], [9.209, 7.098, 19.911], [2.049, 9.78, 20.193], [0.43, 2.078, 17.976], [7.415, 8.446, 22.001], [9.227, 1.845, 19.868], [5.656, 5.683, 23.765], [9.146, 9.768, 20.155], [3.898, 0.466, 21.799], [3.931, 9.153, 18.514], [5.661, 9.557, 22.283], [5.653, 2.876, 23.811], [2.185, 4.604, 20.082], [3.911, 8.442, 21.993], [5.064, 0.034, 14.244], [3.905, 1.726, 23.38], [0.411, 2.139, 15.898], [3.907, 3.19, 21.986], [5.689, 4.604, 20.101], [7.41, 6.975, 23.388], [0.413, 8.446, 21.991], [0.415, 5.723, 21.799], [7.403, 3.196, 21.992], [0.432, 0.762, 19.694], [0.413, 6.979, 23.382], [2.162, 9.563, 22.285], [3.914, 5.719, 21.802], [5.852, 8.549, 18.139], [2.031, 8.55, 16.391], [2.339, 7.086, 19.722], [7.406, 1.729, 23.382], [9.165, 8.125, 23.814], [0.113, 0.338, 15.321], [4.695, 6.941, 17.274], [9.357, 9.496, 14.34], [2.455, 1.74, 14.853], [4.818, 3.739, 15.437], [3.306, 10.386, 15.822], [5.956, 9.946, 15.12], [0.269, 4.777, 17.953], [4.64, 5.114, 15.651], [6.675, 0.24, 12.569], [0.458, 7.32, 18.162], [9.239, 3.03, 16.303], [0.929, 4.93, 16.718], [2.487, 3.057, 18.39], [0.828, 8.032, 14.258], [9.707, 8.226, 16.2], [4.478, 5.687, 16.888], [0.968, 6.07, 15.99], [5.424, 9.548, 16.326], [2.906, 0.822, 17.692], [1.648, 3.853, 16.301], [5.19, 2.947, 16.461]]}, "structure_after_r2SCAN": {"cell_angstrom": [10.5, 10.5, 29.0], "elements": "Si Si O O O Si O Si Si O O Si O O Si O O O O O O Si O O Si Si Si Si O O O Si O O O O Si O Si O O O O O Si O O O Si O O Si O Si O O Si O O O Si O Si O O O O O Si O Si O O O O Hf O Hf O Hf O O Hf O Hf Hf O O Hf O O O Hf O Hf O Hf O O O Hf O Hf O Hf Hf O Hf O O O O O O O O O O O O Hf O O O O Hf Hf O O Hf O O O Hf Hf Hf O Hf O O Hf O O O Dy O B Dy B O O Dy O O B Dy O O B O O O O O", "tags": "01101100010001111011011010111101100111011111110010010011101000001100010021211111222212222112121221111122111221211121212122121212122221222111221111111111111111111111", "positions_angstrom": [[5.265, 9.789, 6.242], [7.439, 5.924, 9.317], [0.621, 5.6, 13.394], [4.364, 3.748, 6.647], [8.56, 4.184, 10.572], [1.106, 4.21, 12.74], [2.082, 4.79, 7.298], [4.171, 7.804, 8.255], [0.012, 1.104, 6.969], [3.308, 9.414, 11.952], [4.382, 6.175, 7.975], [0.307, 8.926, 5.977], [2.952, 1.602, 7.452], [9.332, 0.559, 12.678], [8.797, 7.921, 11.105], [8.201, 2.861, 12.769], [6.539, 5.07, 12.078], [5.263, 8.869, 7.62], [10.075, 2.292, 10.846], [7.705, 8.84, 11.776], [6.665, 4.502, 8.768], [3.372, 7.915, 11.334], [1.77, 2.93, 9.192], [0.81, 10.486, 6.081], [0.843, 7.093, 12.813], [8.231, 9.89, 6.214], [1.194, 7.654, 15.795], [5.371, 5.795, 11.139], [2.629, 3.855, 13.005], [3.637, 1.602, 12.191], [0.596, 0.721, 8.467], [7.439, 3.776, 11.682], [0.265, 2.892, 13.327], [3.448, 6.298, 5.606], [4.139, 8.991, 5.316], [4.601, 4.839, 17.749], [3.842, 0.315, 11.216], [6.488, 2.748, 10.859], [2.056, 1.378, 8.785], [1.937, 7.22, 11.646], [8.373, 6.452, 10.602], [9.446, 8.486, 9.728], [6.08, 6.647, 9.929], [4.91, 3.241, 13.971], [10.115, 3.837, 10.266], [5.377, 0.125, 10.92], [1.498, 8.148, 5.186], [10.365, 4.466, 8.774], [9.64, 2.077, 12.413], [6.758, 9.815, 5.556], [2.825, 8.132, 7.397], [5.704, 3.51, 9.631], [8.307, 6.558, 8.067], [2.994, 7.885, 5.789], [3.732, 8.058, 9.774], [2.855, 0.585, 9.929], [3.516, 2.562, 13.48], [8.932, 0.849, 6.606], [9.95, 7.776, 12.305], [9.318, 9.075, 5.288], [3.603, 5.219, 6.867], [0.397, 2.699, 6.858], [4.455, 2.186, 7.254], [5.073, 0.924, 6.416], [4.64, 4.5, 10.405], [0.727, 4.52, 11.201], [5.297, 2.321, 8.652], [10.45, 8.149, 7.396], [1.056, 3.74, 7.967], [4.445, 6.83, 11.951], [9.045, 8.014, 8.225], [8.076, 9.159, 7.647], [2.747, 5.685, 23.544], [7.839, 2.098, 18.216], [9.743, 5.685, 23.541], [9.74, 8.478, 18.183], [7.636, 9.844, 14.524], [4.597, 5.998, 19.553], [9.833, 4.566, 19.876], [8.147, 0.544, 19.48], [9.736, 2.875, 23.6], [2.742, 0.434, 23.55], [0.994, 1.726, 23.178], [0.998, 0.473, 21.595], [9.645, 3.26, 18.161], [9.749, 9.564, 22.081], [9.748, 0.436, 23.552], [0.993, 3.199, 21.792], [4.495, 6.974, 23.177], [8.129, 9.814, 17.894], [6.208, 7.2, 19.625], [6.244, 8.124, 23.604], [8.018, 6.008, 19.447], [6.24, 0.434, 23.537], [2.528, 8.661, 18.293], [8.002, 0.467, 21.594], [2.746, 4.312, 22.073], [8.061, 4.652, 17.949], [0.871, 9.843, 18.065], [2.684, 1.78, 19.86], [6.395, 3.434, 18.032], [6.296, 10.101, 19.798], [9.74, 4.31, 22.075], [7.981, 5.721, 21.594], [1.034, 5.916, 19.482], [4.326, 0.491, 19.404], [5.113, 2.264, 18.938], [6.238, 4.314, 22.077], [2.747, 2.876, 23.601], [8.032, 7.321, 17.874], [2.745, 8.127, 23.603], [9.78, 7.083, 19.709], [2.617, 9.794, 19.983], [0.963, 2.065, 17.789], [7.999, 8.445, 21.792], [9.788, 1.838, 19.687], [6.24, 5.682, 23.555], [9.706, 9.769, 19.954], [4.483, 0.465, 21.589], [4.468, 9.176, 18.316], [6.245, 9.556, 22.074], [6.237, 2.875, 23.601], [2.771, 4.602, 19.883], [4.496, 8.441, 21.784], [5.448, 0.036, 14.08], [4.49, 1.725, 23.17], [0.863, 2.113, 15.73], [4.492, 3.189, 21.776], [6.255, 4.604, 19.874], [7.994, 6.974, 23.179], [0.998, 8.445, 21.782], [0.999, 5.722, 21.59], [7.987, 3.195, 21.782], [1.001, 0.765, 19.495], [0.998, 6.978, 23.172], [2.746, 9.562, 22.075], [4.499, 5.718, 21.593], [6.393, 8.582, 17.954], [2.516, 8.557, 16.186], [2.907, 7.082, 19.519], [7.99, 1.728, 23.173], [9.75, 8.124, 23.604], [0.46, 0.336, 15.149], [5.251, 6.961, 17.078], [9.716, 9.458, 14.218], [2.824, 1.694, 14.658], [5.252, 3.809, 15.187], [3.749, 10.378, 15.633], [6.371, 9.983, 14.962], [0.886, 4.753, 17.771], [5.065, 5.176, 15.414], [6.935, 0.199, 12.373], [1.017, 7.312, 17.946], [9.739, 3.07, 16.151], [1.488, 4.911, 16.51], [3.015, 3.075, 18.175], [1.177, 8.0, 14.115], [10.176, 8.203, 16.076], [4.985, 5.721, 16.673], [1.533, 6.069, 15.813], [5.872, 9.608, 16.18], [3.424, 0.85, 17.486], [2.154, 3.819, 16.051], [5.792, 3.042, 16.156]]}, "notes_on_the_results": {"known_limit": "Where our DFT code holds a lanthanide's 4f shell in the core, it uses pslibrary's PAW files with an added f projector. That projector was set by agreement with VASP, so a repeat in VASP isn't wholly independent. "}, "run_times": ["melt and quench of 2 cells with the learned potential PET-MAD, 64 runs (164 atoms): 2,063 to 5,415 s each on 4 vCPUs (AMD EPYC, Intel Xeon).", "r²SCAN relaxation in our DFT code, 128 runs (164 atoms): 121 to 945 s each on 16 vCPUs (AMD EPYC, Intel Xeon).", "HSE06 single point in our DFT code, 4 runs (164 atoms): 488 to 1,310 s each on 16 vCPUs (AMD EPYC, Intel Xeon)."]}